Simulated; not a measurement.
{"formula": "MgNiBi", "space_group": "F-43m", "property": "orbital make-up of the electronic states", "method": {"name": "r²SCAN, with Löwdin's projections of the states", "program": "our DFT code", "known_error": "In our tests on 61 crystals, our DFT code and VASP agreed within 0.05 eV on a centre and 1 point on a share nine times in ten, but another choice of orbitals often changes a share by 10 to 60% of itself, and typically moves a centre by 0.1 eV, or by 0.3 for an early metal's d and 0.7 for a metal's p."}, "notes": ["Our DFT code projects the states on free atoms' orbitals, made orthogonal by Löwdin's method, and our own script averages over energy, so counts and shares are approximate.", "A shell's centre is the mean energy of the middle 80% of its filled states, over all its element's atoms, and its marks are the means around their 10% and 90% points. Its count includes its share of the bonds, so a formally empty shell has one too.", "Energies are from the Fermi level, and states are counted down to −12 eV, or −17 for Bi 6s and Bi 6p. A shell may have gaps between its marks, so its centre is a mean and needn't be a level. Weight in a distant band can pull a mark far out, and the centre too.", "Densities of states are of both spins, and are converged to about 5%, except beside narrow peaks and in dips. Those at the Fermi level are averaged over about 0.1 eV, so beside a steep edge they take in its tail.", "The rest of the states lies in shells that aren't named, such as most elements' outer s, or in no orbital, as between the atoms. Most metals' empty p shells aren't projected on, so their neighbours' counts and shares take in part of that weight.", "These states are calculated without spin–orbit coupling, which would split Bi 6p."], "structure": {"cell": {"a": 6.2}, "sites": [["Mg", "4a", 0, 0, 0], ["Ni", "4c", 0.25, 0.25, 0.25], ["Bi", "4b", 0.5, 0.5, 0.5]], "relaxed_in": "r²SCAN", "starting_structure": "a calculated one from the Materials Project"}, "values": {"filled_shells": {"Ni 3d": {"electrons_per_atom": 9.1, "centre_eV": -1.54, "lower_mark_eV": -2.7, "upper_mark_eV": -0.7}, "Bi 6s": {"electrons_per_atom": 1.8, "centre_eV": -11.38, "lower_mark_eV": -12.0, "upper_mark_eV": -7.7}, "Bi 6p": {"electrons_per_atom": 4.1, "centre_eV": -3.24, "lower_mark_eV": -5.3, "upper_mark_eV": -0.7}}, "states_at_the_fermi_level_per_eV_per_atom": 0.48, "mean_states_per_eV_per_atom_in_ranges_from_the_fermi_level": {"−1.5 to 0 eV": 1.51, "−0.3 to 0 eV": 0.54, "0 to 0.3 eV": 0.43, "0 to 1.5 eV": 0.22}, "shares_at_the_fermi_level_percent": {"Ni 3d": 41, "Bi 6p": 41, "Bi 6s": 2, "the rest": 16}, "states_at_the_fermi_level_per_eV_per_atom_of_its_element": {"Ni 3d": 0.59, "Bi 6s": 0.032, "Bi 6p": 0.59}}, "ground_state": {"method": "r²SCAN", "program": "our DFT code", "energy_above_hull_meV_per_atom": 0, "magnetic_order": "none"}, "notes_on_the_results": {"notes": ["Within 1.5 eV of the Fermi level the density of states, per eV and atom and averaged over about 0.1 eV, is highest (5.34) at −1.45 eV. It stays above half of that from −1.58 to −1.27 eV. Within 1.5 eV of the Fermi level it is lowest (0.10) at +1.20 eV."]}, "run_times": {"this_property": ["Our DFT code, r²SCAN single point with density of states (3 atoms, 10×10×10 k-mesh, 18×18×18 k-mesh for the density of states): 18 s on 4 vCPUs (Intel Xeon)."]}}